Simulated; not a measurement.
{"formula": "Mn2OCl2", "space_group": "Fddd", "property": "effective masses", "method": {"name": "r²SCAN+U without spin–orbit coupling or phonons, as the bare bands' conductivity masses, averaged over each edge's carriers at 300 K", "program": "The DFT code and BoltzTraP2 26.3.1", "known_error": "We have no test on magnets, whose masses depend strongly on the functional and the U."}, "notes": ["A carrier's mass is the harmonic mean over directions.", "The distance to the next band is the least at one k-point, among the states within 0.1 eV of the edge.", "The moments are held in their order, which a real crystal may have lost at 300 K. Another order, even of nearly the same energy, can halve or double a heavy mass.", "These masses can depend strongly on the U, and with the same U two codes differed by a quarter in one of our tests. Real carriers in such a crystal may hop as small polarons, which are left out.", "Coordinates of k are in the reciprocal axes of the conventional cell.", "The remaining notes are on the crystal's structure and ground state.", "In our tests on five chlorides and bromides, the gap in r²SCAN with a U was up to 1.5 eV too narrow.", "r²SCAN+U can choose the wrong magnetic order, or give one to a crystal that really has none."], "values": {"electron_mass_mₑ": 0.45, "electron_masses_by_direction_mₑ": {"along a": 0.36, "along c": 0.47, "along b": 0.58}, "electron_density_of_states_mass_mₑ": 0.47, "effective_density_of_conduction_states_at_300_K_per_cm3": 8.1e+18, "conduction_bottom_at": "Γ", "distance_to_the_next_conduction_band_of_its_spin_eV": 0.68, "hole_mass_mₑ": 0.98, "hole_masses_by_direction_mₑ": {"along c": 0.64, "along a": 1.1, "along b": 1.6}, "hole_density_of_states_mass_mₑ": 1.0, "effective_density_of_valence_states_at_300_K_per_cm3": 2.5e+19, "valence_top_at": "zone-boundary point k = (0, 1, 0)", "distance_to_the_next_valence_band_of_its_spin_eV": 0.28}, "structure": {"origin_choice": 2, "cell": {"a": 6.385, "b": 10.309, "c": 11.116}, "sites": [["Mn", "16c", 0, 0, 0], ["O", "8a", 0.125, 0.125, 0.125], ["Cl", "16f", 0.125, 0.445, 0.125]], "relaxed_in": "r²SCAN+U (U = 1.7 eV on Mn)", "starting_structure": "a calculated one from the Alexandria database"}, "ground_state": {"method": "r²SCAN+U", "program": "dft", "energy_above_hull_meV_per_atom": 59, "magnetic_order": "antiferromagnetic"}, "run_times": {"this_property": ["r²SCAN+U single point with band energies, 5 runs (10 atoms, 6×6×6 k-mesh, spin-polarised): from 13 s (bands at 88 k-points) to 39 s (bands at 320 k-points) on 16 vCPUs (Intel Xeon), summing to 2.1 min.", "BoltzTraP2, band interpolation and Boltzmann transport (10 atoms, 6 bands, 560 irreducible k-points): 10 s on 4 vCPUs (AMD EPYC).", "Together these used 34 vCPU-minutes."]}}